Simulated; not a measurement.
{"step": "TiCpCl3* + H* → TiCl3* + CpH*", "abbreviations": {"CpH": "cyclopentadiene, C5H6", "Cp": "cyclopentadienyl, C5H5"}, "face": "γ-TiAl(110)", "about": "Part of a network of reactions for the thermal atomic layer deposition of TiAl on itself. The slab was cut from the crystal at rev-vdW-DF2's lattice (a = 2.808, c = 4.064 Å), and is 8.4 Å thick, with its lowest 57% of atoms held and Al outermost. Its indices are those of the usual four-atom cell, whose a is √2 times that one. In rev-vdW-DF2 it had the lowest surface energy, by only 1 to 3%, of 8 endings of 5 low-index faces that aren't polar, each in its smallest cell, at chemical potentials midway between those of the film's equilibria with its two neighbouring solids. In rev-vdW-DF2's tests of this slab with Cl, CO and an adatom, a finer k-mesh than the energies' moved an energy of adsorption by up to 0.02 eV (1.3%), a wider cell (where the site was the same) by 0.02 eV (1.4%), and more held layers by 0.09 eV (6.0%), where the percentages are of those energies' mean size. The film is taken to be this form of the crystal, though it may grow in another, or be amorphous. The clean slab has no moment in rev-vdW-DF2, but r²SCAN+rVV10 has a magnetic state that is 5 meV an atom lower, which isn't used.", "method": "Plane-wave PAW DFT in our DFT code. rev-vdW-DF2 made the structures and vibrations, from starts that learned potentials proposed, and r²SCAN+rVV10, optB88-vdW and RPBE are single points on those structures. optB88-vdW is close kin to rev-vdW-DF2, so their agreement shows little, and RPBE has no dispersion, so it binds large fragments too weakly. A star marks what is adsorbed. Each fragment is alone in its cell on a clean face, where a film that grows is crowded and rough. Energies are electronic, with no zero-point energy unless they say so. The slab is Al48Ti36, with its lowest 48 atoms held, in a cell of 1.37 nm² by 27.5 Å, with a dipole correction. Its k-mesh is 2×2 shifted for structures and 3×3 for energies, which are extrapolated from a Gaussian smearing of 0.2 eV. Each energy had a search for lower electronic states. rev-vdW-DF2's also tested for a magnet, and the other methods have spin only where it found one. Wavenumbers are with the slab held still, so by the reduced mass the stretch of a bond to one of its atoms is too low, by up to about half where that atom is much the lighter. Reactants and products are each at their lowest found, and apart, from runs that aren't among those timed here. For a metal complex that any cycle doses, a whole silane, H2, O2, O3 and N2O, that is only among the forms in which it lands from the gas. Atoms count as bonded within 1.22 times the sum of their covalent radii plus 0.1 Å, and hollows of different stacking aren't told apart.", "search": "The learned potential PET-MAD began 64 scans, and refined the lowest. Another learned potential climbed from 32 copies of the lowest tops. DFT tried 3 of the lowest paths, and a lower one may exist. Moves between sites and conformers are taken to be faster than the step. One calculator jumped between all these structures, which is the likely cause of any warning on its trajectory's energy.", "known_errors": ["Against 15 barriers of small molecules on Ru, Rh, Ir and NiAl, derived from measurements (three are those of functionals that match molecular beams, one of them RPBE), the mean absolute error was 0.41 eV (46% of the mean size) in rev-vdW-DF2, 0.50 (55%) in r²SCAN+rVV10, 0.35 (39%) in optB88-vdW and 0.16 (18%) in RPBE. On average rev-vdW-DF2 put the 7 from the gas 0.56 eV (77%) too low, the 5 splittings on the surface 0.29 eV (31%) too low and the 3 recombinations 0.28 eV (22%) too high. In rev-vdW-DF2, 29 differences between them of over 0.2 eV (0.87 on average) were 58% off, and 86% had the right sign. So rev-vdW-DF2 missed our pass mark (0.2 eV and 25%, with differences under 50% off and 85% right in sign). RPBE met it. Trends between faces are barely tested. No measured case had a halogen, a precursor or a large ligand, or was on Mo or a silicide.", "In all 26 whole reactions that were checked against tabulated enthalpies (of metal halides, carbonyls and RuO₄), all four methods put the way from the gaseous precursor to the film too far uphill, by a mean 1.6 to 1.9 eV a molecule (47% to 57% of the mean size). Their spread doesn't show this error, and how it's shared among the steps is unknown.", "A random 162 steps were searched again on PET-MAD alone, about three times as hard and from another seed. In rev-vdW-DF2 its top was over 0.1 eV lower (about 14% of a typical barrier) in 24, and that much higher in 11. Only 10 of the lower ones were converged saddles that lead to the products, and those were at most 0.5 eV lower.", "As a test of the program alone, VASP made r²SCAN+rVV10 single points on the same structures for 1099 steps of smaller fragments without spin. Its barriers differed from our DFT code's by a mean 0.004 eV (0.6% of their mean size), and by at most 0.03."], "outcome": "On the lowest proposed path DFT couldn't converge this step's saddle, so the barrier is only an estimate, which may be too high or too low. The top is no stationary point: DFT relaxed it with its reacting coordinates held where PET-MAD's path was highest, and with springs on any other bond within the adsorbate that was about to part. Its distances from the slab were held too, as a first relaxation slid away from that point or was otherwise unsound. ", "reaction_energy_eV": {"rev-vdW-DF2": 0.26, "r²SCAN+rVV10": 0.3, "optB88-vdW": 0.34, "RPBE": 0.59, "range": "0.33 eV, 89% of their mean size (0.08 eV without RPBE)", "signs": "agree"}, "in_rev-vdW-DF2": {"apart": {"TiCpCl3*": "Cl to 1 Al (×2)", "H*": "H to 1 Al and 2 Ti", "TiCl3*": "Ti to 4 Al and 1 Ti; Cl to 1 Al (×3)", "CpH*": "C to 1 Al (×2)"}, "at_the_top": {"bonds_to_the_slab_Å": {"Ti1–Al(s)": [2.76, 3.19], "Cl12–Al(s)": [2.35], "Cl13–Al(s)": [2.27], "Cl14–Al(s)": [2.27], "H15–Al(s)": [1.66]}, "own_bonds_Å": {"Ti1–C2": 2.5, "Ti1–C4": 2.39, "C2–C4": 1.43, "Ti1–C6": 2.51, "C4–C6": 1.42, "Ti1–C8": 2.6, "C6–C8": 1.41, "Ti1–C10": 2.65, "C2–C10": 1.42, "C8–C10": 1.41, "Ti1–Cl12": 2.62, "Ti1–Cl13": 2.66, "Ti1–Cl14": 2.61, "Ti1–H15": 1.76}, "bader_charge_e": -1.85, "bader_charges_e": {"Ti1": 1.52, "C2": -0.14, "C4": -0.15, "C6": -0.11, "C8": -0.09, "C10": -0.07, "Cl12": -0.8, "Cl13": -0.81, "Cl14": -0.79}, "work_function_eV": {"clean": 4.29, "with_it": 4.29}, "moment_of_the_cell_μB": 0.29, "largest_move_of_a_slab_atom_Å": 0.27, "wavenumbers_cm-1": "29 37 45 56 62 93 126 129 140 154 166 171 181 196 229 252 270 278 514 572 582 784 790 815 827 829 882 914 1008 1019 1060 1064 1138 1232 1257 1350 1379 1434 1445 1714 3109 3131 3150 3161 3166", "structure_Å": "Ti1 0.00 0.00 2.21; C2 0.47 -1.97 3.67; H3 0.12 -2.94 3.33; C4 -0.30 -0.98 4.37; H5 -1.32 -1.08 4.71; C6 0.56 0.12 4.65; H7 0.26 1.03 5.16; C8 1.81 -0.13 4.07; H9 2.67 0.53 4.05; C10 1.78 -1.44 3.55; H11 2.61 -1.94 3.05; Cl12 -1.92 1.75 2.52; Cl13 -2.21 -1.49 2.18; Cl14 1.25 2.29 2.32; H15 1.64 -0.37 1.69; Al(s) 1.58 -0.81 0.10; Al(s) 1.40 1.92 0.08; Al(s) -2.42 1.93 0.24; Al(s) -2.60 -0.88 0.03"}}, "notes": ["TiCpCl3* is taken as it lands from the gas, with no full bond from its Ti to the slab. A form with one may be much lower, and may be the one in which it lands on another face."], "doubts": ["Some of these results are doubtful; see the notes after them."], "notes_on_the_results": {"doubts": ["TiCpCl3* has a moment, but r²SCAN+rVV10 would make the whole slab a magnet. So that method ran without spin, and its energy includes rev-vdW-DF2's change with spin, of -0.10 eV.", "TiCpCl3* has a moment in RPBE that differs from rev-vdW-DF2's by over 2 μB, so that energy may include the slab's own magnetism.", "TiCl3* has a moment, but r²SCAN+rVV10 would make the whole slab a magnet. So that method ran without spin, and its energy includes rev-vdW-DF2's change with spin, of -0.01 eV.", "TiCl3* has a moment in RPBE that differs from rev-vdW-DF2's by over 2 μB, so that energy may include the slab's own magnetism.", "The top has a moment, but r²SCAN+rVV10 would make the whole slab a magnet. So that method ran without spin, and its energy includes rev-vdW-DF2's change with spin, of -0.01 eV.", "The top has a moment in RPBE that differs from rev-vdW-DF2's by over 2 μB, so that energy may include the slab's own magnetism."]}, "run_times": ["a search for a fragment's poses with the learned potential PET-MAD (98 atoms): 738 s on 16 vCPUs (AMD EPYC).", "a search for a step's saddles with the learned potential PET-MAD (99 atoms): 4,229 s on 16 vCPUs (AMD EPYC).", "rev-vdW-DF2 search for a saddle and its ends in our DFT code, with the learned potential PET-MAD choosing the steps (99 atoms): 1,747 s on 16 vCPUs (AMD EPYC).", "rev-vdW-DF2 relaxation of a slab in our DFT code (84 atoms): 24 s on 16 vCPUs (AMD EPYC).", "rev-vdW-DF2 single point on a slab in our DFT code, with a search for lower electronic states, 4 runs (84 to 99 atoms): 22 to 411 s each on 16 vCPUs (AMD EPYC).", "r²SCAN+rVV10 single point on a slab in our DFT code, with a search for lower electronic states, 2 runs (84 to 99 atoms): 122 to 560 s each on 16 vCPUs (AMD EPYC, Intel Xeon).", "optB88-vdW single point on a slab in our DFT code, with a search for lower electronic states, 2 runs (84 to 99 atoms): 37 to 614 s each on 16 vCPUs (AMD EPYC, Intel Xeon).", "RPBE single point on a slab in our DFT code, with a search for lower electronic states, 2 runs (84 to 99 atoms): 27 to 1,422 s each on 16 vCPUs (AMD EPYC, Intel Xeon).", "searches for saddles and their ends with a learned potential, and not DFT (99 atoms): 24 s on one shared H100.", "rev-vdW-DF2 relaxation of a held top in our DFT code, with the learned potential PET-MAD choosing the steps (99 atoms): 99 s on 16 vCPUs (AMD EPYC).", "rev-vdW-DF2 force constants of an adsorbate by finite differences in our DFT code, 3 runs (99 atoms): 686 to 1,409 s each on 16 vCPUs (AMD EPYC, Intel Xeon)."]}